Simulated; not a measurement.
{"formula": "Sc3CoC4", "space_group": "Immm", "property": "orbital make-up of the electronic states", "method": {"name": "r²SCAN, with Löwdin's projections of the states", "program": "our DFT code", "known_error": "In our tests on 61 crystals, our DFT code and VASP agreed within 0.05 eV on a centre and 1 point on a share nine times in ten, but another choice of orbitals often changes a share by 10 to 60% of itself, and typically moves a centre by 0.1 eV, or by 0.3 for an early metal's d and 0.7 for a metal's p."}, "notes": ["Our DFT code projects the states on free atoms' orbitals, made orthogonal by Löwdin's method, and our own script averages over energy, so counts and shares are approximate.", "A shell's centre is the mean energy of the middle 80% of its filled states, over all its element's atoms, and its marks are the means around their 10% and 90% points. Its count includes its share of the bonds, so a formally empty shell has one too.", "Energies are from the Fermi level, and states are counted down to −12 eV, or −17 for Sc 3d and C 2p. A shell may have gaps between its marks, so its centre is a mean and needn't be a level. Weight in a distant band can pull a mark far out, and the centre too.", "Densities of states are of both spins, and are converged to about 5%, except beside narrow peaks and in dips. Those at the Fermi level are averaged over about 0.1 eV, so beside a steep edge they take in its tail.", "The rest of the states lies in shells that aren't named, such as most elements' outer s, or in no orbital, as between the atoms. Most metals' empty p shells aren't projected on, so their neighbours' counts and shares take in part of that weight.", "The d shell of Sc is wide enough to take in part of the neighbours' states, so its weight in the filled states and at the Fermi level can be too high."], "caution": "The crystal's structure or ground state is in some doubt; see the notes after the results.", "structure": {"cell": {"a": 3.431, "b": 4.317, "c": 11.916}, "sites": [["Sc", "2a", 0, 0, 0], ["Sc", "4j", 0.5, 0, 0.3117], ["Co", "2c", 0.5, 0.5, 0], ["C", "8l", 0, 0.3322, 0.3766]], "relaxed_in": "r²SCAN", "starting_structure": "a measured one from the Crystallography Open Database"}, "values": {"filled_shells": {"Sc 3d": {"electrons_per_atom": 1.8, "centre_eV": -2.99, "lower_mark_eV": -9.0, "upper_mark_eV": -0.5}, "Co 3d": {"electrons_per_atom": 7.7, "centre_eV": -2.04, "lower_mark_eV": -4.5, "upper_mark_eV": -0.7}, "C 2p": {"electrons_per_atom": 3.3, "centre_eV": -4.39, "lower_mark_eV": -9.0, "upper_mark_eV": -1.2}}, "states_at_the_fermi_level_per_eV_per_atom": 0.26, "mean_states_per_eV_per_atom_in_ranges_from_the_fermi_level": {"−1.5 to 0 eV": 0.55, "−0.3 to 0 eV": 0.31, "0 to 0.3 eV": 0.3, "0 to 1.5 eV": 0.34}, "shares_at_the_fermi_level_percent": {"Sc 3d": 37, "Co 3d": 30, "C 2p": 29, "the rest": 4}, "states_at_the_fermi_level_per_eV_per_atom_of_its_element": {"Sc 3d": 0.26, "Co 3d": 0.61, "C 2p": 0.15}}, "ground_state": {"method": "r²SCAN", "program": "our DFT code", "energy_above_hull_meV_per_atom": 0, "magnetic_order": "antiferromagnetic"}, "notes_on_the_results": {"notes": ["Within 1.5 eV of the Fermi level the density of states, per eV and atom and averaged over about 0.1 eV, is highest (0.75) at −1.35 eV. It stays above half of that from −2.12 to −0.33 eV. Within 1.5 eV of the Fermi level it is lowest (0.23) at +0.80 eV.", "The remaining notes are on the crystal's structure and ground state.", "DFT often gives a metal weak moments that the real one lacks, so this one's may not be real."]}, "run_times": {"this_property": ["Our DFT code, r²SCAN single point with density of states (16 atoms, 7×7×7 k-mesh, 2,352-point k-mesh for the density of states, spin-polarised): 89 s on 16 vCPUs (AMD EPYC)."]}}